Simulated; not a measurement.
{"formula": "Fe6IrSi", "space_group": "P4/mmm", "property": "optical response and colour of a metal", "method": {"name": "r²SCAN", "program": "dft", "known_error": "In our tests on 21 metals, its reflectance near 633 nm missed the measured one by 4 percentage points in the median, but by 19 to 28 in copper, TiN and AuAl₂, and in an earlier test by 38 in VN."}, "notes": ["The spectrum is that of independent particles, without local fields or spin–orbit coupling. The free electrons' damping isn't calculated, but taken as 0.1 eV. The transitions between bands are smeared by 0.1 eV, and their lifetimes, which would smooth peaks and dips, are left out.", "A reflectance is a flat surface's at normal incidence, and the colour is that of its mirror reflection in daylight. They and ε are means over polarisations. The film is free-standing and has that mean ε, and the sunlight is AM1.5G. The sphere is far smaller than the wavelength, and a value for a range is a mean over photon energy.", "These are the figures of the magnetic order that is given, and can change much with that order. The plasma energy and colour can be far off if the moments are false.", "The lowest plasmon is taken as the first energy at which ε₁ rises through zero with an ε₂ under 2, or under 5 if that zero is sharp. The strongest peak of energy loss can lie far higher. Over 8 eV ε₁ often grazes zero, so the plasmon can be many eV wide, and another zero could have counted. Its energy hasn't been tested against measurement.", "The remaining notes are on the crystal's structure and ground state.", "r²SCAN puts the magnetic metals Cr, Fe and Co too low in energy beside many of their compounds, so one that has been made can seem unstable, most of all where that element is among its competing phases.", "The magnetic orders were compared without spin–orbit coupling, which is strong on Ir, and can change which is lowest.", "r²SCAN can give a metal moments that are too large, or that the real one lacks, and can choose the wrong order."], "values": {"unscreened_plasma_energy_of_free_electrons_eV": 4.94, "least_unscreened_plasma_energy_over_polarisations_eV": 4.84, "polarisation_of_plasmon_and_onset": "none, as they are those of the mean ε", "lowest_plasmon_eV": 17.65, "interband_onset_eV": null, "reflectance_percent": {"450 nm": 54, "550 nm": 58, "633 nm": 62, "650 nm": 62}, "permittivity_at_633_nm": {"ε1": -6.6, "ε2": 24}, "interband_ε2": {"0.5 eV": 68, "0.75 eV": 44, "1 eV": 39, "1.25 eV": 37, "1.5 eV": 29, "2 eV": 22, "3 eV": 14, "5 eV": 7.6}, "plasmonic_quality_−ε1/ε2_at_633_nm": 0.28, "colour_CIELAB": {"L*": 81, "a*": 1, "b*": 4, "C*": 5}, "sunlight_absorbed_by_an_opaque_piece_percent": 37, "daylight_through_a_10_nm_film_percent": 21, "width_of_hyperbolic_range_eV": 0.0, "absorption_of_a_small_sphere_in_water_um2_per_um3": {"400 to 700 nm": 15, "700 to 1350 nm": 4.3}, "mean_interband_ε2_from_800_to_2500_nm": 41}, "structure": {"cell": {"a": 4.09, "c": 5.789}, "sites": [["Fe", "1a", 0, 0, 0], ["Fe", "1d", 0.5, 0.5, 0.5], ["Fe", "4i", 0, 0.5, 0.2445], ["Ir", "1b", 0, 0, 0.5], ["Si", "1c", 0.5, 0.5, 0]], "relaxed_in": "r²SCAN", "starting_structure": "a calculated one from the Open Quantum Materials Database"}, "ground_state": {"method": "r²SCAN", "program": "dft", "energy_above_hull_meV_per_atom": 72, "magnetic_order": "ferromagnetic"}, "notes_on_the_results": {"notes": ["The free electrons' plasma energy is 4.94 eV (4.8 across c and 5.1 along c). The mean ε₁ first rises through zero at 7.26 eV, but with an ε₂ of 4.7 that is too damped to count as a plasmon. With such a loss a zero counts only if its width is under a fifth of its energy, and this one's width is 5.72 eV. The lowest zero that is sharp, or has little loss, is the plasmon at 17.65 eV.", "The mean ε₂ of the transitions between bands is already over 1 at 0.3 eV, the lowest energy that is looked at, so no onset is given. A clear window, in which it stays under 1 just above the plasmon, is looked for only where the plasmon lies under 5 eV.", "The absorption of a small sphere of it in water has no strong, clear peak between 0.5 and 5 eV, but rises to 64 μm² per μm³ by 5 eV. The sphere's plasmon needs ε₁ near −3.5 and a small ε₂.", "From 7.04 eV to 7.70 eV, ε₁ is negative for one polarisation and positive for another. But to count as hyperbolic it has to be larger in size than ε₂ in both, and no such range is 0.05 eV wide. Within that stretch it comes nearest at 7.17 eV, where ε is −0.47 + 4.8i across c and 0.46 + 4.5i along c."]}, "run_times": {"this_property": ["r²SCAN single point with independent-particle optics (8 atoms, 864 k-points, 138 bands, k·p interpolation between the k-points, spin-polarised): 3.1 min on 4 vCPUs (AMD EPYC)."]}}